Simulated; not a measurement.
{"formula": "LaYFe2Si4", "space_group": "Pm", "property": "altermagnetism and spin splitting", "method": {"name": "r²SCAN", "program": "dft", "known_error": "Its classing of a given order agreed with a second analysis for all 137 antiferromagnets in our tests, so it is as sure as the calculated order and structure."}, "notes": ["The remaining notes are on the crystal's structure and ground state.", "r²SCAN puts the magnetic metals Cr, Fe and Co too low in energy beside many of their compounds, so one that has been made can seem unstable, most of all where that element is among its competing phases.", "r²SCAN can give a metal moments that are too large, or that the real one lacks, and can choose the wrong order."], "caution": "The crystal's structure or ground state is in some doubt; see the notes after the results.", "structure": {"cell": {"a": 4.348, "b": 4.032, "c": 8.179, "beta": 103.8}, "sites": [["La", "1a", 0, 0, 0], ["Y", "1b", 0.2153, 0.5, 0.4158], ["Fe", "1a", 0.7187, 0, 0.5887], ["Fe", "1b", 0.4843, 0.5, 0.8169], ["Si", "1a", 0.2789, 0, 0.6953], ["Si", "1a", 0.6506, 0, 0.3046], ["Si", "1b", 0.566, 0.5, 0.1175], ["Si", "1b", 0.9221, 0.5, 0.7032]], "relaxed_in": "r²SCAN", "starting_structure": "a calculated one from the Open Quantum Materials Database"}, "values": {"is_altermagnet": false, "largest_spin_moment_within_a_sphere_μB": 1.62}, "ground_state": {"method": "r²SCAN", "program": "dft", "energy_above_hull_meV_per_atom": 37, "magnetic_order": "antiferromagnetic"}, "notes_on_the_results": {"notes": ["In the calculated order, spins are opposed in half of the Fe1–Fe2 pairs at 3.08 Å and in half at 3.96 Å. An element's sites are numbered as they come in the structure. The real crystal's pattern can be another.", "It isn't an altermagnet, since a translation takes one spin's atoms to the other's, which makes the two spins' bands the same at every k-point. None of the orders that were searched is one.", "The remaining notes are on the crystal's structure and ground state.", "In its magnetic order, a distortion strains the crystal by up to 0.3% and shifts atoms by up to 0.04 Å, which is averaged out in the structure that is given."]}}